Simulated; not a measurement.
{"material": "Hf0.5Zr0.5O2 with Sr on 6.25% of the cation sites and W on 6.25% of the cation sites, stress-free", "wanted": "its permittivity, stiffness and piezoelectric constants", "series": ["Hf0.5Zr0.5O2 with 2 X on cation sites and 2 W on cation sites, in a cell of 32 formula units, stress-free: the element X changes", "Hf0.5Zr0.5O2 with n Sr on cation sites and n W on cation sites, in a cell of 32 formula units, stress-free: the number n changes", "Fluorite oxides with 2 Sr on cation sites and 2 W on cation sites, in a cell of 32 formula units, stress-free: the host changes"], "method": "Plane-wave PAW DFT in our DFT code, at 0 K, in a neutral periodic cell of 32 formula units, Hf14Zr14Sr2W2O64, with a smooth cutoff centred at 570 eV (510 in HSE06). Structures were searched with the learned potential PET-MAD, and relaxed on the forces of r²SCAN+rVV10. The cations are in one fixed quasi-random arrangement. The search for the tetragonal phase leans against forms in which Hf and Zr lose their eighth bond, so such a form can lie lower. The cell's edges are relaxed and its angles held, but for the monoclinic one. Values in r²SCAN, PBEsol, LDA and HSE06 are each relaxed again in that functional, on its own lattice. Gaps are between the last filled and the first empty level on four k-points that include Γ, after a search for lower electronic states. Optical permittivities and Born charges are by perturbation theory, on k-points that our DFT code refines. The ions' harmonic response, the stiffness and the Berry phases are by finite differences on the k-point (¼, ¼, ¼), and in HSE06 on those four points.", "definitions": "Permittivities are relative and at fixed strain, stiffnesses are at fixed field, and piezoelectric constants are the proper ones. All are those of one domain, with no part from moving walls, hopping defects or a change of phase. Axes 1, 2 and 3 are x, y and z, which lie along or near each cell's a, b and c. In the polar phase a is the long axis, and c points along the polarisation as counted from the fluorite structure. The tetragonal phase has a cell like the fluorite's, and its fourfold axis is that of its largest shift, which is usually a. d33f is along c, with the plane across it clamped. A mean is a third of the trace. The effective polar frequency is that at which one vibration with all the Born charges' strength would give the ions' part of the permittivity. The shifts are means along axis 3, for a field or a strain along it, and linearity is tested only there. Coordinations are Hoppe's effective ones.", "known_errors": ["Mean errors of r²SCAN+rVV10 against measurements at room temperature, with marks that were set beforehand: monoclinic and polar fluorites' static permittivity, 17% on 4 values (mark 25%); bulk yttria-stabilised zirconia's static permittivity, 21% on 4 values (mark 20%) and 44% on 1 change with doping, which misses; doped tetragonal and cubic films' static permittivity, 41% on 6 values (mark 25%), which misses; yttria-stabilised zirconia's optical permittivity, 9% on 1 value (mark 10%).", "For HfO2 and its alloys alone, the sizes were off by these amounts: static permittivity −31 to +145% (8 values).", "For ZrO2 and its alloys alone, the sizes were off by these amounts: static permittivity −11 to +27% (6 values); optical permittivity +9% (1 value).", "Laboratories differ by up to about half on these permittivities. Stiffnesses, piezoelectric constants, strained films and uncompensated vacancies weren't checked against measurements.", "Against denser k-meshes, in one or two doped cells, the semilocal permittivities, stiffnesses and e33 moved by 0.2% at most, and the shears' e by under 2%, but the one k-point splits tetragonal HfO2's two equal principal values by up to 6%.", "In 16 polar cells VASP, along our DFT code's patterns of shifts, differed on average by 2.9% in the ions' part of ε33, 3.7% in e33 and 0.6% in C33.", "In 3 doped hafnias, the standard deviation between two or three quasi-random arrangements was 0 to 2% in the monoclinic phase's mean static permittivity, 1 to 5% in the polar one's, 18 to 39% in the tetragonal one's and 7 to 43% in e33.", "In 5 doped zirconias, the standard deviation between two or three quasi-random arrangements was 0 to 1% in the monoclinic phase's mean static permittivity, 1 to 10% in the polar one's, 2 to 7% in the tetragonal one's and 3 to 32% in e33."], "doubts": ["Some of these results are doubtful; see the notes after them."], "phases": {"polar orthorhombic (Pca2₁)": {"mean_static_permittivity": {"r²SCAN+rVV10": 25.7, "r²SCAN": 27.2, "PBEsol": 27.0, "LDA": 25.0, "HSE06": 26.6}, "static_permittivity_11_22_33": {"r²SCAN+rVV10": [21.7, 28.2, 27.1], "r²SCAN": [22.2, 30.2, 29.1], "PBEsol": [23.1, 30.3, 27.7], "LDA": [21.7, 27.8, 25.6], "HSE06": [21.3, 29.6, 28.8]}, "mean_optical_permittivity": {"r²SCAN+rVV10": 4.96, "r²SCAN": 4.93, "PBEsol": 5.41, "LDA": 5.43, "HSE06": 4.58}, "e33_C_per_m2": {"r²SCAN+rVV10": -1.8, "r²SCAN": -1.81, "PBEsol": -1.62, "LDA": -1.75, "HSE06": -1.83}, "e31_C_per_m2": {"r²SCAN+rVV10": -2.2, "r²SCAN": -2.92, "PBEsol": -2.03, "LDA": -1.5, "HSE06": -3.27}, "e32_C_per_m2": {"r²SCAN+rVV10": -1.78, "r²SCAN": -1.97, "PBEsol": -1.63, "LDA": -1.5, "HSE06": -2.0}, "e15_C_per_m2": {"r²SCAN+rVV10": -0.28, "r²SCAN": -0.4, "PBEsol": -0.26, "LDA": -0.15, "HSE06": -0.45}, "e24_C_per_m2": {"r²SCAN+rVV10": 0.71, "r²SCAN": 0.65, "PBEsol": 0.74, "LDA": 0.79, "HSE06": 0.5}, "d33_pm_per_V": {"r²SCAN+rVV10": -3.1, "r²SCAN": -2.5, "PBEsol": -2.7, "LDA": -3.7, "HSE06": -2.3}, "d31_pm_per_V": {"r²SCAN+rVV10": -4.9, "r²SCAN": -9.2, "PBEsol": -4.6, "LDA": -1.9, "HSE06": -12.4}, "d32_pm_per_V": {"r²SCAN+rVV10": -2.1, "r²SCAN": -2.0, "PBEsol": -2.0, "LDA": -1.9, "HSE06": -1.7}, "d15_pm_per_V": {"r²SCAN+rVV10": -3.5, "r²SCAN": -5.7, "PBEsol": -3.5, "LDA": -1.8, "HSE06": -7.1}, "d24_pm_per_V": {"r²SCAN+rVV10": 8.7, "r²SCAN": 8.1, "PBEsol": 9.6, "LDA": 9.7, "HSE06": 6.0}, "d33f_pm_per_V": {"r²SCAN+rVV10": -5.22, "r²SCAN": -5.21, "PBEsol": -4.83, "LDA": -5.09, "HSE06": -5.16}, "C11_C22_C33_GPa": {"r²SCAN+rVV10": [326, 367, 356], "r²SCAN": [274, 357, 356], "PBEsol": [319, 355, 345], "LDA": [367, 378, 358], "HSE06": [247, 361, 363]}, "C23_C13_C12_GPa": {"r²SCAN+rVV10": [123, 101, 128], "r²SCAN": [117, 82, 104], "PBEsol": [122, 104, 128], "LDA": [133, 125, 153], "HSE06": [115, 70, 92]}, "C44_C55_C66_GPa": {"r²SCAN+rVV10": [83, 79, 115], "r²SCAN": [80, 69, 107], "PBEsol": [78, 74, 109], "LDA": [83, 84, 121], "HSE06": [82, 64, 105]}, "Hill_bulk_and_shear_moduli_GPa": {"r²SCAN+rVV10": [194, 100], "r²SCAN": [174, 94], "PBEsol": [191, 95], "LDA": [214, 102], "HSE06": [163, 92]}, "gap_eV": {"r²SCAN+rVV10": 2.95, "r²SCAN": 2.98, "PBEsol": 2.57, "LDA": 2.54, "HSE06": 4.16}, "lattice_constants_A": {"r²SCAN+rVV10": [5.266, 5.071, 5.094], "r²SCAN": [5.288, 5.084, 5.11], "PBEsol": [5.258, 5.066, 5.089], "LDA": [5.208, 5.027, 5.045], "HSE06": [5.282, 5.077, 5.104]}, "what_explains_them_in_r²SCAN+rVV10": {"volume_per_cation_site_A3": 34.02, "density_g_per_cm3": 8.151, "by_element": {"Sr": {"coordination": 6.8, "bond_A": 2.389, "bader_charge_e": 1.59, "mean_born_charge_e": 2.64, "shift_against_O_pm_per_MV_per_cm": 1.0, "shift_against_O_pm_per_percent_of_strain": -2.29}, "Hf": {"coordination": 6.6, "bond_A": 2.129, "bader_charge_e": 2.73, "mean_born_charge_e": 5.28, "shift_against_O_pm_per_MV_per_cm": 0.92, "shift_against_O_pm_per_percent_of_strain": -1.2}, "Zr": {"coordination": 6.6, "bond_A": 2.143, "bader_charge_e": 2.69, "mean_born_charge_e": 5.36, "shift_against_O_pm_per_MV_per_cm": 0.95, "shift_against_O_pm_per_percent_of_strain": -1.21}, "W": {"coordination": 6.1, "bond_A": 1.964, "bader_charge_e": 3.13, "mean_born_charge_e": 6.66, "shift_against_O_pm_per_MV_per_cm": 0.83, "shift_against_O_pm_per_percent_of_strain": -1.36}, "O": {"coordination": 3.2, "bond_A": 2.121, "bader_charge_e": -1.33, "mean_born_charge_e": -2.62}}, "largest_shear_stress_that_the_held_shape_leaves_GPa": 0.9, "anions'_mean_polar_shift_A": 0.276, "effective_polar_frequency_per_cm": 287, "ions'_part_of_the_permittivity_33": {"linear": 22.2, "between fields of ±1 MV/cm": 22.2}, "with_the_ions_clamped": {"e33_C_per_m2": 0.62, "C33_GPa": 433}, "ions'_part_of_e33_C_per_m2": {"linear": -2.42, "between strains of ±0.5%": -2.41}}}, "tetragonal (P4₂/nmc)": {"mean_static_permittivity": {"r²SCAN+rVV10": 41.5, "r²SCAN": 67.8, "PBEsol": 42.4, "LDA": 35.3, "HSE06": 51.3}, "static_permittivity's_principal_values": {"r²SCAN+rVV10": [21.6, 45.8, 57.1], "r²SCAN": [21.0, 54.9, 127.6], "PBEsol": [23.9, 46.2, 57.1], "LDA": [25.4, 33.9, 46.7], "HSE06": [20.2, 44.8, 88.8]}, "mean_optical_permittivity": {"r²SCAN+rVV10": 4.9, "r²SCAN": 4.86, "PBEsol": 5.35, "LDA": 5.4, "HSE06": 4.51}, "Hill_bulk_and_shear_moduli_GPa": {"r²SCAN+rVV10": [170, 51]}, "gap_eV": {"r²SCAN+rVV10": 3.2, "r²SCAN": 3.28, "PBEsol": 2.82, "LDA": 2.66, "HSE06": 4.52}, "lattice_constants_A": {"r²SCAN+rVV10": [5.257, 5.102, 5.099], "r²SCAN": [5.31, 5.104, 5.116], "PBEsol": [5.243, 5.096, 5.092], "LDA": [5.132, 5.082, 5.052], "HSE06": [5.338, 5.089, 5.115]}, "share_of_Hf_and_Zr_with_eight_bonds_of_those_that_vacancies_allow": {"r²SCAN+rVV10": 0.57, "r²SCAN": 0.54, "PBEsol": 0.57, "LDA": 0.61, "HSE06": 0.43}, "what_explains_them_in_r²SCAN+rVV10": {"volume_per_cation_site_A3": 34.19, "density_g_per_cm3": 8.11, "by_element": {"Sr": {"coordination": 7.7, "bond_A": 2.445, "bader_charge_e": 1.6, "mean_born_charge_e": 2.59, "shift_against_O_pm_per_MV_per_cm": 2.2}, "Hf": {"coordination": 6.4, "bond_A": 2.13, "bader_charge_e": 2.73, "mean_born_charge_e": 5.32, "shift_against_O_pm_per_MV_per_cm": 2.3}, "Zr": {"coordination": 6.4, "bond_A": 2.141, "bader_charge_e": 2.69, "mean_born_charge_e": 5.41, "shift_against_O_pm_per_MV_per_cm": 2.39}, "W": {"coordination": 5.0, "bond_A": 1.875, "bader_charge_e": 3.13, "mean_born_charge_e": 6.72, "shift_against_O_pm_per_MV_per_cm": 0.78}, "O": {"coordination": 3.0, "bond_A": 2.11, "bader_charge_e": -1.34, "mean_born_charge_e": -2.64}}, "largest_shear_stress_that_the_held_shape_leaves_GPa": 0.7, "anions'_mean_tetragonal_shift_along_a_b_c_A": [0.29, 0.1, 0.03], "effective_polar_frequency_per_cm": 216, "ions'_part_of_the_permittivity_33": {"linear": 51.1, "between fields of ±1 MV/cm": 52.5}}}, "monoclinic (P2₁/c)": {"mean_static_permittivity": {"r²SCAN+rVV10": 20.4, "r²SCAN": 21.5, "PBEsol": 21.5, "LDA": 20.1, "HSE06": 21.1}, "static_permittivity's_principal_values": {"r²SCAN+rVV10": [16.5, 21.7, 23.1], "r²SCAN": [17.2, 22.4, 24.8], "PBEsol": [17.5, 22.6, 24.5], "LDA": [16.3, 21.1, 22.8], "HSE06": [16.9, 21.6, 24.7]}, "mean_optical_permittivity": {"r²SCAN+rVV10": 4.83, "r²SCAN": 4.77, "PBEsol": 5.23, "LDA": 5.26, "HSE06": 4.43}, "Hill_bulk_and_shear_moduli_GPa": {"r²SCAN+rVV10": [150, 85]}, "gap_eV": {"r²SCAN+rVV10": 2.85, "r²SCAN": 2.84, "PBEsol": 2.47, "LDA": 2.47, "HSE06": 3.99}, "lattice_constants_A": {"r²SCAN+rVV10": [5.281, 5.136, 5.234], "r²SCAN": [5.342, 5.164, 5.219], "PBEsol": [5.297, 5.141, 5.217], "LDA": [5.23, 5.093, 5.187], "HSE06": [5.346, 5.167, 5.199]}, "what_explains_them_in_r²SCAN+rVV10": {"angles_deg": [90.0, 90.0, 98.9], "volume_per_cation_site_A3": 35.06, "density_g_per_cm3": 7.909, "by_element": {"Sr": {"coordination": 6.7, "bond_A": 2.371, "bader_charge_e": 1.58, "mean_born_charge_e": 2.64, "shift_against_O_pm_per_MV_per_cm": 0.46}, "Hf": {"coordination": 6.6, "bond_A": 2.126, "bader_charge_e": 2.72, "mean_born_charge_e": 5.21, "shift_against_O_pm_per_MV_per_cm": 0.61}, "Zr": {"coordination": 6.6, "bond_A": 2.14, "bader_charge_e": 2.68, "mean_born_charge_e": 5.31, "shift_against_O_pm_per_MV_per_cm": 0.61}, "W": {"coordination": 6.2, "bond_A": 1.968, "bader_charge_e": 3.13, "mean_born_charge_e": 6.84, "shift_against_O_pm_per_MV_per_cm": 0.66}, "O": {"coordination": 3.2, "bond_A": 2.122, "bader_charge_e": -1.33, "mean_born_charge_e": -2.6}}, "largest_shear_stress_that_the_held_shape_leaves_GPa": 1.4, "effective_polar_frequency_per_cm": 327, "ions'_part_of_the_permittivity_33": {"linear": 16.8, "between fields of ±1 MV/cm": 16.8}}}}, "changes": {"from": "Hf0.5Zr0.5O2, stress-free", "the polar phase's mean static permittivity": {"r²SCAN+rVV10": 2.8, "r²SCAN": 3.6, "PBEsol": 2.8, "LDA": 2.3, "HSE06": 3.9, "methods_agree_on_the_sign": "yes"}, "the polar phase's e33, in C/m²": {"r²SCAN+rVV10": -0.28, "r²SCAN": -0.44, "PBEsol": -0.18, "LDA": -0.14, "HSE06": -0.48, "methods_agree_on_the_sign": "yes"}, "the polar phase's d33 with its plane clamped, in pm/V": {"r²SCAN+rVV10": -1.34, "r²SCAN": -1.73, "PBEsol": -1.01, "LDA": -0.93, "HSE06": -1.84, "methods_agree_on_the_sign": "yes"}, "the tetragonal phase's mean static permittivity": {"r²SCAN+rVV10": -18.7, "r²SCAN": -9.5, "PBEsol": -21.0, "LDA": -10.9, "HSE06": -11.6, "methods_agree_on_the_sign": "yes"}, "the monoclinic phase's mean static permittivity": {"r²SCAN+rVV10": 1.9, "r²SCAN": 2.7, "PBEsol": 2.1, "LDA": 1.6, "HSE06": 3.0, "methods_agree_on_the_sign": "yes"}}, "r²SCAN+rVV10_structure_of_the_polar_phase": {"cell_A": [[10.533, 0.0, 0.0], [0.0, 10.143, 0.0], [0.0, 0.0, 10.189]], "fractional_positions": {"Sr": "0.9906 0.9947 0.9970; 0.4902 0.4993 0.5015", "Hf": "0.9820 0.9905 0.4998; 0.0143 0.7597 0.2519; 0.9848 0.4907 0.4992; 0.0176 0.2564 0.7431; 0.7317 0.7636 0.5036; 0.7364 0.2531 0.4960; 0.5096 0.7606 0.7490; 0.5162 0.7614 0.2478; 0.4842 0.4939 0.9999; 0.5121 0.2576 0.7514; 0.2619 0.9888 0.2462; 0.2331 0.7538 0.9973; 0.2309 0.7606 0.4979; 0.2323 0.2567 0.0005", "Zr": "0.0144 0.7557 0.7467; 0.9900 0.4923 0.9994; 0.0200 0.2587 0.2513; 0.7645 0.9897 0.7531; 0.7665 0.9896 0.2518; 0.7380 0.7606 0.0069; 0.7672 0.4946 0.2460; 0.7308 0.2566 0.0035; 0.4832 0.9906 0.9989; 0.4860 0.9934 0.5052; 0.2624 0.9878 0.7507; 0.2650 0.4887 0.7504; 0.2670 0.4954 0.2499; 0.2360 0.2570 0.5015", "W": "0.7677 0.4875 0.7503; 0.5132 0.2601 0.2522", "O": "0.8599 0.8389 0.8651; 0.8791 0.8560 0.6227; 0.8684 0.8569 0.3780; 0.8696 0.8414 0.1354; 0.9278 0.5746 0.8054; 0.8087 0.5832 0.5845; 0.9306 0.5918 0.3237; 0.8161 0.5850 0.0656; 0.8521 0.3608 0.8658; 0.8864 0.3566 0.6237; 0.8616 0.3605 0.3756; 0.8875 0.3579 0.1213; 0.9194 0.0998 0.7974; 0.8122 0.0881 0.5609; 0.9300 0.0945 0.3241; 0.8016 0.0979 0.0827; 0.6154 0.8791 0.8759; 0.6303 0.9118 0.6262; 0.6168 0.8925 0.3770; 0.6297 0.8984 0.1250; 0.6892 0.6325 0.8146; 0.5755 0.6857 0.5827; 0.6790 0.6532 0.3306; 0.5716 0.6582 0.0714; 0.6169 0.3984 0.8707; 0.6558 0.3858 0.6376; 0.6133 0.3747 0.3578; 0.6292 0.3908 0.1248; 0.6691 0.1500 0.8363; 0.5639 0.1689 0.5696; 0.6717 0.1577 0.3180; 0.5548 0.1662 0.0869; 0.3661 0.8551 0.8767; 0.3825 0.8579 0.6269; 0.3658 0.8649 0.3742; 0.3875 0.8549 0.1232; 0.4351 0.5926 0.8225; 0.3026 0.6040 0.5869; 0.4251 0.5994 0.2980; 0.3164 0.5846 0.0620; 0.3694 0.3565 0.8810; 0.3719 0.3416 0.6342; 0.3713 0.3401 0.3610; 0.3936 0.3505 0.1293; 0.4296 0.0901 0.8191; 0.3164 0.0856 0.5650; 0.4401 0.1045 0.3104; 0.3144 0.0856 0.0675; 0.1279 0.8766 0.8624; 0.1293 0.8931 0.6203; 0.1126 0.8970 0.3733; 0.1453 0.8772 0.1329; 0.1684 0.6409 0.8325; 0.0575 0.6625 0.5650; 0.1794 0.6588 0.3252; 0.0615 0.6599 0.0726; 0.1112 0.3824 0.8755; 0.1302 0.3968 0.6237; 0.1185 0.3948 0.3770; 0.1399 0.4047 0.1225; 0.1772 0.1523 0.8266; 0.0686 0.1590 0.5698; 0.1859 0.1548 0.3239; 0.0783 0.1767 0.0858"}}, "notes_on_the_results": {"doubts": ["In every method the tetragonal cell has distorted with the cell's own period, and only 43 to 61% of the Hf and Zr that could have eight bonds keep them. That can halve its permittivity.", "The methods disagree widely on the tetragonal phase's mean static permittivity: from 35.3 to 67.8."]}, "run_times": ["one phase's search with PET-MAD, and its r²SCAN+rVV10 relaxations in our DFT code, 6 runs (96 atoms): 227 to 2,963 s each on 8 vCPUs (Intel Xeon).", "r²SCAN+rVV10 relaxations and responses to fields and strains, for 3 phases, in our DFT code (96 atoms): 4,243 s on 16 vCPUs (Intel Xeon).", "the phases relaxed again in r²SCAN, in our DFT code, with steps from PET-MAD (96 atoms): 407 s on 8 vCPUs (Intel Xeon).", "r²SCAN relaxations and responses to fields and strains, for 3 phases, in our DFT code (96 atoms): 6,209 s on 16 vCPUs (Intel Xeon).", "the phases relaxed again in PBEsol, in our DFT code, with steps from PET-MAD (96 atoms): 190 s on 8 vCPUs (Intel Xeon).", "PBEsol relaxations and responses to fields and strains, for 3 phases, in our DFT code (96 atoms): 2,744 s on 16 vCPUs (Intel Xeon).", "the phases relaxed again in LDA, in our DFT code, with steps from PET-MAD (96 atoms): 201 s on 8 vCPUs (Intel Xeon).", "LDA relaxations and responses to fields and strains, for 3 phases, in our DFT code (96 atoms): 2,071 s on 16 vCPUs (Intel Xeon).", "HSE06 relaxations and responses to fields and strains, for 3 phases, in our DFT code (96 atoms): 519 s on one H100."]}